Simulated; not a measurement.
{"formula": "Rb2CuNiCl6", "space_group": "I4/mmm", "property": "magnetic ground state among collinear orders", "method": {"name": "r²SCAN+U (U = 3 eV on Cu and 2.4 eV on Ni)", "program": "dft", "known_error": "On oxides and halides with a U in our tests, it told rightly whether a magnet has a net moment or is an antiferromagnet in 158 of 184, missed measured ordered moments by 0.3 μB on average, and gave an order to 10 of 11 that really have none. Its competing phases and elements may have used any of our builds. Put on one zero, their energies agreed within 0.13 meV per atom in nine of ten, but about one magnetic run in fifty ended in another state."}, "notes": ["The moments are spins alone, and a site's is that within a sphere whose radius is about 0.4 of its atom's shortest bond.", "A label such as Cl2 counts that element's sites, in the structure's order.", "In our tests on five chlorides and bromides, the gap in r²SCAN with a U was up to 1.5 eV too narrow.", "Where Cu is beyond divalent, the gap and the moments can be false: r²SCAN with a U gave both to LaCuO₃, whose films are paramagnetic metals (Wang et al., arXiv:2504.07369, 2025)."], "caution": "Some of these results are doubtful; see the notes after them.", "structure": {"cell": {"a": 6.799, "c": 10.349}, "sites": [["Rb", "4d", 0, 0.5, 0.25], ["Cu", "2a", 0, 0, 0], ["Ni", "2b", 0, 0, 0.5], ["Cl", "4e", 0, 0, 0.2779], ["Cl", "8h", 0.2402, 0.2402, 0]], "relaxed_in": "r²SCAN+U (U = 3 eV on Cu and 2.4 eV on Ni)", "starting_structure": "a calculated one from the Alexandria database"}, "values": {"magnetic_order": "antiferromagnetic", "kind_of_order_is_decided_in_this_method": true, "net_moment_μB_per_formula_unit": 0.0, "site_moments_μB": {"Cu": [0.51, -0.51], "Ni": [1.62, -1.62], "Cl2": [0.04, -0.04]}, "list_of_orders_from_another_structure_or_filling": [{"order": "parallel spins on Ni with Cu opposed", "energy_meV_per_magnetic_atom": 0}, {"order": "the ground state's order (spins opposed in all of the Cu–Ni pairs at 4.79 Å and half at 4.95 Å)", "energy_meV_per_magnetic_atom": 9.5}, {"order": "spins opposed in all of the Cu–Ni pairs at 4.79 Å and 1/4 at 4.95 Å", "energy_meV_per_magnetic_atom": 33}, {"order": "spins opposed in half of the Cu–Ni pairs at 4.79 Å and half at 4.95 Å", "energy_meV_per_magnetic_atom": 53}]}, "ground_state": {"method": "r²SCAN+U", "program": "dft", "energy_above_hull_meV_per_atom": 35}, "notes_on_the_results": {"notes": ["By their coarse meshes of k-points, the list's energies can be several meV off.", "The runs in the list of orders had another structure, spin state or filling of the orbitals than the ground state, so their energies don't measure the coupling of its spins.", "The crystal's relaxation moved far from the starting structure.", "Spins are opposed in all of the Cu–Ni pairs at 4.81 Å and in none at 5.17 Å. The spins form alternating (100) layers, 3.4 Å apart. The pairs that Cl bridges at over 140° are Cu–Cl–Ni at 4.81 Å (180°), all opposed; and Cu–Cl–Ni at 5.17 Å (180°), all parallel.", "This is the lowest state found from nine collinear starts. The list's distances and energies, per Cu or Ni atom, are from rougher runs with fewer k-points, on the structure to which parallel spins first relaxed. With the two compared states relaxed and with the full k-points, this state lies 2.2 meV per Cu or Ni atom below the state whose large Ni spins are parallel. The list leaves out further states, from +57 up. In the list, the state at 0 is a metal.", "This order ends lower than in the list, after a relaxation that strains the crystal by up to 4.5% and shifts atoms by up to 0.19 Å.", "Parallel spins gain 71 meV per Cu or Ni atom by a distortion that changes the crystal's symmetry, to which an opposed order led, and the comparison allows for that.", "The electrons with a U may settle in several states, and this is the lowest that a search found in this cell. The orbitals with a U have less symmetry than the starting structure, and the atoms were free to follow."]}}